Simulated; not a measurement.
{"formula": "SrZrGe2O7", "space_group": "C2", "property": "Bader charges", "method": {"name": "r²SCAN, with Bader's analysis of the density", "program": "our DFT code", "known_error": "In our tests on over 100 crystals, our DFT code's and VASP's mean charges of an element differed by 0.01 e in the median, and by about 0.3 e at most, in perchlorates, where our DFT code's match a calculation with all the electrons."}, "notes": ["A Bader charge is not an oxidation state: in a salt it's usually smaller, and in an alloy it also counts how the atoms share the space.", "Our own script averages the atoms' charges, and gives any maximum of the density on a bond between two like atoms of a non-metal or metalloid to those atoms.", "The remaining notes are on the crystal's structure and ground state.", "The gap in r²SCAN is typically 20 to 30% too narrow, by our tests."], "values": {"mean_charges_e": {"Sr": 1.66, "Zr": 2.74, "Ge": 2.49, "O": -1.34}, "mean_basin_volumes_Å3": {"Sr": 16.9, "Zr": 10.4, "Ge": 7.9, "O": 15.8}}, "structure": {"cell": {"a": 7.211, "b": 8.888, "c": 4.859, "beta": 100.09}, "sites": [["Sr", "2a", 0, 0, 0], ["Zr", "2a", 0, 0.5952, 0], ["Ge", "4c", 0.2166, 0.2725, 0.4275], ["O", "2b", 0, 0.1961, 0.5], ["O", "4c", 0.1225, 0.7788, 0.2642], ["O", "4c", 0.1776, 0.4395, 0.2353], ["O", "4c", 0.2182, 0.6301, 0.7848]], "relaxed_in": "r²SCAN", "starting_structure": "a calculated one from the Open Quantum Materials Database"}, "ground_state": {"method": "r²SCAN", "program": "our DFT code", "energy_above_hull_meV_per_atom": 12, "magnetic_order": "none"}, "run_times": {"this_property": ["Our DFT code, r²SCAN single point with Bader charges (11 atoms, 288 k-points): 30 s on 4 vCPUs (AMD EPYC)."]}}